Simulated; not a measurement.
{"formula": "EuIr4B4", "space_group": "P4_2/n", "property": "plasma frequency and Fermi velocity", "method": {"name": "r²SCAN", "program": "The DFT code and BoltzTraP2 26.3.1", "known_error": "In our tests on 28 metals, its plasma frequencies missed the measured ones by 13% in the median and were mostly too high, most of all in the magnets Fe and FeSn, at 1.7 and 2.6 times the measured."}, "notes": ["BoltzTraP2 interpolated the bands from 6815 irreducible k-points. The sums over the Fermi surface are at 300 K, without spin–orbit coupling. The plasma frequency is Drude's, unscreened. All electrons are taken to have one mean free path λ, which isn't calculated. Correlations that make electrons heavier are left out.", "These are the figures of the magnetic order that is given, and can change much with that order.", "The remaining notes are on the crystal's structure and ground state.", "r²SCAN puts Eu's filled 4f levels too high, which narrows the gap of a compound of divalent Eu or closes it, and its volume can be 5% too small. It also binds trivalent Eu too weakly, by about 0.6 eV for each Eu atom beyond its usual error, in our test against measurement.", "r²SCAN can choose the wrong magnetic order in a metal."], "caution": "The crystal's structure or ground state is in some doubt; see the notes after the results.", "values": {"plasma_frequency_eV": 2.09, "rms_fermi_velocity_1e5_m_per_s": 1.78, "resistivity_times_mean_free_path_1e-16_ohm_m2": 25.8, "lowest_plasma_frequency_eV": 1.2, "highest_plasma_frequency_eV": 3.21, "resistivity_times_mean_free_path_along_best_axis_1e-16_ohm_m2": 13.2, "resistivity_times_mean_free_path_along_worst_axis_1e-16_ohm_m2": 49.5}, "structure": {"origin_choice": 2, "cell": {"a": 7.662, "c": 3.953}, "sites": [["Eu", "2a", 0.25, 0.25, 0.25], ["Ir", "8g", 0.0933, 0.6397, 0.1432], ["B", "8g", 0.0281, 0.9073, 0.143]], "relaxed_in": "r²SCAN", "starting_structure": "a measured one from the Crystallography Open Database"}, "ground_state": {"method": "r²SCAN", "program": "dft", "energy_above_hull_meV_per_atom": 0, "magnetic_order": "antiferromagnetic", "kind_of_order_is_decided_in_this_method": false}, "notes_on_the_results": {"notes": ["The plasma frequency is 1.20 eV in the ab plane and 3.21 along c, with a root mean square of 2.09. On their own k-mesh, these sums have 0.68 states per eV and atom at the Fermi level.", "The resistivity times λ is 49.5 × 10⁻¹⁶ Ω m² in the ab plane and 13.2 along c, with a harmonic mean of 25.8.", "The remaining notes are on the crystal's structure and ground state.", "The magnetic order is undecided, since the lowest states are too close to rank with confidence."]}, "run_times": {"this_property": ["r²SCAN single point with band energies, 47 runs (36 atoms, 224 k-points, spin-polarised): from 91 s (bands at 45 k-points) to 8.2 min (bands at 310 k-points) on 16 vCPUs, summing to 2.7 h.", "BoltzTraP2, band interpolation and Boltzmann transport, 5 runs (36 atoms, 32 bands): from 5 s (45 irreducible k-points) to 34 s (2,410 irreducible k-points) on 4 vCPUs (Intel Xeon), summing to 58 s.", "BoltzTraP2, band interpolation and Boltzmann transport (36 atoms, 32 bands, 6,815 irreducible k-points): 2.9 min on 32 vCPUs (AMD EPYC).", "Together these used 44 vCPU-hours."]}}